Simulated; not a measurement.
{"formula": "Sc2Zr4In3", "space_group": "C2/m", "property": "Bader charges", "method": {"name": "r²SCAN, with Bader's analysis of the density", "program": "our DFT code", "known_error": "In our tests on over 100 crystals, our DFT code's and VASP's mean charges of an element differed by 0.01 e in the median, and by about 0.3 e at most, in perchlorates, where our DFT code's match a calculation with all the electrons."}, "notes": ["Sites are numbered by element in the order of the structure's list, and are given only where an element's atoms differ by 0.05 e or more.", "A Bader charge is not an oxidation state: in a salt it's usually smaller, and in an alloy it also counts how the atoms share the space.", "Our own script averages the atoms' charges, and gives any maximum of the density on a bond between two like atoms of a non-metal or metalloid to those atoms.", "Electrons between the atoms, as in an electride, count as an atom's unless the density has a maximum there."], "caution": "The crystal's structure or ground state is in some doubt; see the notes after the results.", "structure": {"cell": {"a": 10.636, "b": 4.541, "c": 9.506, "beta": 116.98}, "sites": [["Sc", "4i", 0.321, 0, 0.7639], ["Zr", "4i", 0.0071, 0, 0.3323], ["Zr", "4i", 0.3354, 0, 0.1083], ["In", "2a", 0, 0, 0], ["In", "4i", 0.3457, 0, 0.4404]], "relaxed_in": "r²SCAN", "starting_structure": "a calculated one from the Alexandria database"}, "values": {"mean_charges_e": {"Sc": 1.28, "Zr": 0.4, "In": -1.38}, "charges_of_unlike_sites_e": {"Zr1": 0.6, "Zr2": 0.2, "In1": -1.61, "In2": -1.27}, "mean_basin_volumes_Å3": {"Sc": 13.4, "Zr": 22.0, "In": 29.9}}, "ground_state": {"method": "r²SCAN", "program": "our DFT code", "energy_above_hull_meV_per_atom": 83, "magnetic_order": "antiferromagnetic"}, "notes_on_the_results": {"notes": ["The remaining notes are on the crystal's structure and ground state.", "DFT often gives a metal weak moments that the real one lacks, so this one's may not be real."]}, "run_times": {"this_property": ["Our DFT code, r²SCAN single point with Bader charges (18 atoms, 256 k-points, spin-polarised): 2.7 min on 16 vCPUs (AMD EPYC)."]}}